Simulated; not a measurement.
{"formula": "RbCrBr3", "space_group": "P-1", "property": "refractive index and optical absorption", "method": {"name": "r²SCAN+U+rVV10 by independent particles, moved to HSE06's gap, without excitons, local fields, phonons or spin–orbit coupling", "program": "dft", "known_error": "We have no test on magnets, and in our tests on 54 other crystals with direct gaps over 1.2 eV, it missed the refractive index measured below the gap by 3% on average."}, "notes": ["The onsets share the error of HSE06's gap. In our tests on 44 magnetic insulators of 3d metals, HSE06 missed the measured gap, mostly an edge of absorption, by 0.7 eV on average, and was usually too wide.", "Coordinates of k are in the reciprocal axes of the conventional cell.", "The remaining notes are on the crystal's structure and ground state.", "In our tests on five chlorides and bromides, the gap in r²SCAN with a U was up to 1.5 eV too narrow.", "r²SCAN+U+rVV10 can choose the wrong magnetic order, or give one to a crystal that really has none.", "With a U, an order of the d orbitals can distort a crystal far more than it really does."], "caution": "Some of these results are doubtful; see the notes after them.", "structure": {"cell": {"a": 6.544, "b": 7.276, "c": 7.322, "alpha": 60.76, "beta": 88.94, "gamma": 85.82}, "sites": [["Rb", "2i", 0.2409, 0.67, 0.6607], ["Cr", "1a", 0, 0, 0], ["Cr", "1d", 0.5, 0, 0], ["Br", "2i", 0.2014, 0.1681, 0.6622], ["Br", "2i", 0.2309, 0.1636, 0.1559], ["Br", "2i", 0.3171, 0.6607, 0.1655]], "relaxed_in": "r²SCAN+U+rVV10 (U = 1 eV on Cr)", "starting_structure": "a guess, made by putting other elements into a known structure and scaling its cell"}, "values": {"refractive_index_at_long_wavelengths": 1.81, "electronic_permittivity": 3.27, "refractive_index_at_589_nm": 1.85, "refractive_index_at_589_nm_by_polarisation": {"at 52° from a": 1.82, "at 26° from c": 1.84, "at 38° from a": 1.88}, "birefringence_at_long_wavelengths": 0.051, "birefringence_at_589_nm": 0.059, "abbe_number": 23, "onset_of_direct_absorption_at_1_per_μm_eV": 2.89, "onset_above_band_gap_eV": 0.08, "onset_of_direct_absorption_at_10_per_μm_eV": 4.9, "direct_absorption_at_589_nm_per_μm": 0, "efficiency_of_an_ideal_solar_cell_0.5_μm_thick_by_direct_absorption_percent": 3.4}, "ground_state": {"method": "r²SCAN+U+rVV10", "program": "dft", "energy_above_hull_meV_per_atom": 0, "magnetic_order": "ferrimagnetic"}, "notes_on_the_results": {"notes": ["Every transition is moved up by 1.51 eV, which makes the least direct gap 2.86 eV, as in HSE06. The band gap in HSE06 is 2.81 eV, and without a phonon or the flip of a spin nothing is absorbed between the two.", "The transition across r²SCAN+U+rVV10's least direct gap, at the zone-boundary point k = (0, 0.5, 0), is forbidden or nearly so: its Kane energy 2|p|²/m is under 0.01 eV. No transition at that point up to 3.0 eV higher has a mean Kane energy of 1 eV.", "Some polarisation reaches 1 per μm at 2.87 eV, and each has done so by 4.02 eV. But they don't all reach it at once until 4.81 eV.", "Up to 10 eV, the mean ε₂, smoothed by 0.1 eV, has peaks of 0.27 at 3.0 eV, 1.5 at 5.6 eV and 3.0 at 7.4 eV.", "Sunlight (AM1.5G) offers 3.1 mA/cm² above the band gap of 2.81 eV, of which a film 500 nm thick on a mirror, with no reflection at its front, absorbs 1.5 by direct transitions. With only the radiative loss of a perfect absorber with that gap, a film's efficiency would be 3.4%. That is as uncertain as the absorption near the edge.", "The shift exceeds the gap that it corrects, so the strength of the absorption near the edge is uncertain. Where that absorption is strong, the index is uncertain too, even at long wavelengths. In a magnet one shift for all transitions is crude, and those within an ion's own shell, which colour many such crystals, are missing.", "The remaining notes are on the crystal's structure and ground state.", "The crystal's relaxation began in space group C2/m with 10 atoms in the primitive cell, and didn't keep that symmetry.", "Its opposed Cr moments are equal, as in an antiferromagnet, and it counts as ferrimagnetic only because no symmetry relates their sites."]}, "run_times": {"this_property": ["HSE06 single point with band energies (10 atoms, 36 k-points, bands at 10 k-points, spin-polarised): 31 s on 16 vCPUs (Intel Xeon).", "r²SCAN+U+rVV10 single point with independent-particle optics (10 atoms, 140 k-points, 108 bands, k·p interpolation between the k-points, spin-polarised): 76 s on 16 vCPUs (Intel Xeon).", "r²SCAN+U+rVV10 single point with independent-particle optics (10 atoms, 140 k-points, 1 k-point for the optics, 27 empty bands, spin-polarised): 52 s on 16 vCPUs (Intel Xeon).", "Together these used 42 vCPU-minutes."]}}